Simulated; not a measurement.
{"formula": "Ho(SeO3)F", "space_group": "P2_1/c", "property": "band gap", "method": {"name": "HSE06, without phonons or spin–orbit coupling", "program": "our DFT code"}, "notes": ["HSE06's band edges were sought on its k-mesh, at points where the ground state's bands lie at or near their edges, and where its own levels pointed to a narrower gap. So a place that symmetry doesn't fix is usually taken from those bands, and is only rough.", "Real 4f levels can lie within the gap, and absorb light below it.", "Coordinates of k are in the reciprocal axes of the conventional cell.", "The remaining notes are on the crystal's structure and ground state.", "Ho is calculated as trivalent, with its 4f electrons held in the core, so their moment and levels are left out. Its PAW file is pslibrary's, regenerated with an added f projector that was set by agreement with VASP."], "caution": "The crystal's structure or ground state is in some doubt; see the notes after the results.", "structure": {"cell": {"a": 6.551, "b": 6.869, "c": 7.139, "beta": 98.76}, "sites": [["Ho", "4e", 0.1386, 0.141, 0.3241], ["Se", "4e", 0.353, 0.6183, 0.2898], ["O", "4e", 0.1755, 0.0322, 0.649], ["O", "4e", 0.178, 0.6943, 0.7803], ["O", "4e", 0.4854, 0.1849, 0.3606], ["F", "4e", 0.1649, 0.1169, 0.0247]], "relaxed_in": "r²SCAN", "starting_structure": "a calculated one from the Materials Project"}, "values": {"band_gap_eV": 5.86, "gap_type": "indirect", "valence_top_at": "Γ", "conduction_bottom_at": "zone-boundary point k = (0, 0.5, 0.5)", "least_direct_gap_eV": 6.02, "least_direct_gap_at": "near k = (0.06, 0.37, 0.25)"}, "ground_state": {"method": "r²SCAN", "program": "our DFT code", "energy_above_hull_meV_per_atom": 0, "band_gap_eV": 4.86, "magnetic_order_without_4f_moments": "none"}, "notes_on_the_results": {"notes": ["The remaining notes are on the crystal's structure and ground state.", "Learned potentials relaxed some other structures of this formula and put them higher, and DFT didn't calculate them, so one may still be lower."], "on_the_method": {"known_error": "In our tests on crystals other than halides to which it gave 4 to 6 eV, HSE06 missed 14 measured band gaps by 0.4 eV on average, nearly always too narrow, and 28 edges of absorption by as much, either way."}}, "run_times": {"this_property": ["Our DFT code, HSE06 single point with band energies (24 atoms, 3×3×3 k-mesh, bands at 10 k-points): 4.6 min on 16 vCPUs (AMD EPYC)."]}}